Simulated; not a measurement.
{"fragment": "Al(N(CH3)2)2Cp", "formula": "AlC9H17N2", "abbreviations": {"Cp": "cyclopentadienyl, C5H5"}, "face": "D0₂₃-ZrAl₃(110)", "about": "Part of a network of reactions for the thermal atomic layer deposition of ZrAl3 on itself. The slab was cut from the crystal at rev-vdW-DF2's lattice (a = 4.007, c = 17.296 Å), and is 8.6 Å thick, with its lowest 57% of atoms held and Al outermost. In rev-vdW-DF2 it had the lowest surface energy of 26 endings of 5 low-index faces that aren't polar, each in its smallest cell, at chemical potentials midway between those of the film's equilibria with its two neighbouring solids. In rev-vdW-DF2's tests of this slab with Cl, CO and an adatom, a finer k-mesh than the energies' moved an energy of adsorption by up to 0.03 eV (1.9%), a wider cell (where the site was the same) by 0.01 eV (0.7%), and more held layers by 0.05 eV (3.6%), where the percentages are of those energies' mean size. The film is taken to be this form of the crystal, though it may grow in another, or be amorphous.", "method": "Plane-wave PAW DFT. rev-vdW-DF2 made the structures and vibrations, from starts that learned potentials proposed, and r²SCAN+rVV10, optB88-vdW and RPBE are single points on those structures. optB88-vdW is close kin to rev-vdW-DF2, so their agreement shows little, and RPBE has no dispersion, so it binds large fragments too weakly. A star marks what is adsorbed. Each fragment is alone in its cell on a clean face, where a film that grows is crowded and rough. Energies are electronic, with no zero-point energy unless they say so. The slab is Al110Zr30, with its lowest 80 atoms held, in a cell of 2.45 nm² by 25 Å, with a dipole correction. Its k-mesh is 2×2 shifted for structures and 2×2 shifted for energies, which are extrapolated from a Gaussian smearing of 0.2 eV. Each energy had a search for lower electronic states. rev-vdW-DF2's also tested for a magnet, and the other methods have spin only where it found one. Free molecules and solids were relaxed in rev-vdW-DF2 too, in cells and meshes of their own, and each method has one cutoff for them and the slab. Atoms count as bonded within 1.22 times the sum of their covalent radii plus 0.1 Å, and hollows of different stacking aren't told apart. Wavenumbers are with the slab held still, so by the reduced mass the stretch of a bond to one of its atoms is too low, by up to about half where that atom is much the lighter.", "search": "The learned potential PET-MAD relaxed 112 starts, which were made by docking it at random sites. It then tried 96 changes to the lowest. Another learned potential relaxed 144 more starts. DFT relaxed 4 of the proposed structures.", "known_errors": ["Against 9 binding energies of H, O and small molecules on Ru, Rh and Ir, derived from measurements, the mean absolute error was 0.33 eV (29% of the mean size) in rev-vdW-DF2, 0.49 (43%) in r²SCAN+rVV10, 0.33 (29%) in optB88-vdW and 0.29 (25%) in RPBE. In rev-vdW-DF2, all of them were too strong. RPBE's error is mostly that of NH₃ and two alkanes, which it binds too weakly or not at all. In rev-vdW-DF2, 7 differences between them of over 0.2 eV (0.61 on average) were 25% off, and 100% had the right sign. So rev-vdW-DF2 missed our pass mark (0.2 eV and 25%, with differences under 50% off and 85% right in sign). Trends between faces are barely tested. No measured case had a halogen, a precursor or a large ligand, or was on Mo or a compound.", "In all 26 whole reactions that were checked against tabulated enthalpies (of metal halides, carbonyls and RuO₄), all four methods put the way from the gaseous precursor to the film too far uphill, by a mean 1.6 to 1.9 eV a molecule (47% to 57% of the mean size). Their spread doesn't show this error, and how it's shared among the steps is unknown.", "A random 75 early fragments were searched again, about three times as hard and from another seed. In rev-vdW-DF2 that found a state over 0.1 eV lower (3% of a mean formation energy) in 6 of them, by at most 0.8 eV. The larger ones among them had had about 50 to 65 starts on PET-MAD, where later ones have 112."], "adsorption_energy_eV": {"reaction": "Al(N(CH3)2)2Cp(g) → Al(N(CH3)2)2(Cp)*", "rev-vdW-DF2": -3.08, "r²SCAN+rVV10": -3.2, "optB88-vdW": -3.08, "RPBE": -1.1, "range": "2.10 eV, 80% of their mean size (0.12 eV without RPBE)", "signs": "agree"}, "formation_energy_eV": {"reaction": "Al(solid) + 9 CH4(g) + 2 NH3(g) → Al(N(CH3)2)2(Cp)* + 12.5 H2(g)", "rev-vdW-DF2": 6.15, "r²SCAN+rVV10": 7.25, "optB88-vdW": 5.84, "RPBE": 9.86, "range": "4.02 eV, 55% of their mean size (1.41 eV without RPBE)", "signs": "agree"}, "desorption": {"about": "Whole, by detailed balance with an ideal gas, assuming that every collision sticks with no barrier, on 15 sites a nm². It may react sooner. The adsorbate's atoms vibrate harmonically on a rigid slab, with imaginary modes and those under 50 cm⁻¹ raised to that, which understates the entropy of what is loosely bound.", "°C": [200, 300, 400], "rev-vdW-DF2_zero_point_change_on_adsorbing_eV": 0.07, "free_energy_of_adsorption_at_10_Pa_eV": {"rev-vdW-DF2": [-1.37, -1.03, -0.69], "r²SCAN+rVV10": [-1.5, -1.15, -0.81], "optB88-vdW": [-1.37, -1.03, -0.69], "RPBE": [0.6, 0.94, 1.28]}, "log10_rate_constant_per_s": {"rev-vdW-DF2": [-10.9, -5.3, -1.5], "r²SCAN+rVV10": [-12.2, -6.4, -2.4], "optB88-vdW": [-10.8, -5.3, -1.5], "RPBE": [10.2, 12.0, 13.3], "range": [22.4, 18.4, 15.7], "range_without_RPBE": [1.4, 1.1, 0.9]}}, "in_rev-vdW-DF2": {"bonded": "Al to 2 Al and 1 Zr; N to 1 Al (×2)", "bonds_to_the_slab_Å": {"Al1–Al(s)": [2.78, 2.78], "Al1–Zr(s)": [2.97], "N6–Al(s)": [2.04], "N15–Al(s)": [2.04]}, "own_bonds_Å": {"Al1–N6": 2.0, "C2–N6": 1.48, "N6–C7": 1.48, "Al1–N15": 2.0, "C11–N15": 1.48, "N15–C16": 1.48, "Al1–C20": 2.18, "C20–C22": 1.45, "C22–C24": 1.39, "C24–C26": 1.44, "C20–C28": 1.45, "C26–C28": 1.39}, "bader_charge_e": -1.15, "bader_charges_e": {"Al1": 1.43, "C2": 0.29, "N6": -1.49, "C7": 0.3, "C11": 0.29, "N15": -1.49, "C16": 0.3, "C20": -0.45, "C22": -0.1, "C24": -0.16, "C26": -0.16, "C28": -0.09}, "work_function_eV": {"clean": 4.21, "with_it": 3.68}, "d_band_centre_of_the_bonded_atoms_when_clean_eV": 1.24, "largest_move_of_a_slab_atom_Å": 0.22, "wavenumbers_cm-1": "59 72 73 82 105 120 139 163 181 184 186 196 209 213 234 239 251 302 325 354 373 382 393 424 436 516 540 576 595 716 741 768 818 821 866 880 887 893 972 980 1015 1021 1039 1063 1068 1073 1086 1094 1102 1127 1131 1195 1198 1231 1297 1375 1380 1384 1404 1404 1414 1415 1421 1425 1430 1438 1448 1455 1460 1470 2853 2853 2896 2902 2913 2913 2948 2953 2982 2982 3019 3037 3062 3110 3120 3157 3160", "poses_and_their_eV_above_it_on_the_structures_mesh": [["Al to 2 Al and 1 Zr; N to 1 Al (×2)", 0.0], ["Al to 2 Al and 1 Zr; N to 1 Al (×2)", 0.09], ["Al to 3 Al and 1 Zr; N to 1 Al (×2); C to 1 Al (×2)", 0.41]], "structure_Å": "Al1 0.00 0.00 1.48; C2 2.12 -1.80 2.26; H3 2.70 -1.06 1.68; H4 2.61 -2.78 2.12; H5 2.19 -1.55 3.34; N6 0.71 -1.84 1.83; C7 0.07 -2.90 2.64; H8 -0.09 -2.59 3.68; H9 0.72 -3.80 2.64; H10 -0.88 -3.22 2.19; C11 -2.57 1.06 2.27; H12 -3.67 1.04 2.12; H13 -2.39 1.23 3.35; H14 -2.18 1.91 1.69; N15 -1.96 -0.21 1.83; C16 -2.61 -1.27 2.63; H17 -3.70 -1.11 2.63; H18 -2.26 -1.27 3.68; H19 -2.45 -2.26 2.19; C20 0.74 1.21 3.14; H21 0.35 0.55 3.93; C22 2.17 1.35 2.92; H23 2.92 0.58 3.11; C24 2.45 2.64 2.47; H25 3.43 3.05 2.26; C26 1.21 3.38 2.48; H27 1.12 4.45 2.28; C28 0.20 2.54 2.93; H29 -0.82 2.85 3.12; Zr(s) 0.34 0.56 -1.41; Al(s) 0.51 -2.17 -0.17; Al(s) -2.17 -0.54 -0.17"}, "run_times": ["a search for a fragment's poses with the learned potential PET-MAD (169 atoms): 2,456 s on 16 vCPUs (Intel Xeon).", "relaxations with a learned potential, and not DFT (169 atoms): 23 s on one shared H100.", "rev-vdW-DF2 relaxation of a slab, 5 runs (140 to 169 atoms): 65 to 1,372 s each on 16 vCPUs (AMD EPYC, Intel Xeon).", "rev-vdW-DF2 single point on a slab, with a search for lower electronic states, 3 runs (140 to 169 atoms): 113 to 426 s each on 16 vCPUs (AMD EPYC, Intel Xeon).", "r²SCAN+rVV10 single point on a slab, with a search for lower electronic states, 2 runs (140 to 169 atoms): 155 to 214 s each on 16 vCPUs (AMD EPYC, Intel Xeon).", "optB88-vdW single point on a slab, with a search for lower electronic states, 2 runs (140 to 169 atoms): 55 to 85 s each on 16 vCPUs (AMD EPYC).", "RPBE single point on a slab, with a search for lower electronic states, 2 runs (140 to 169 atoms): 46 to 135 s each on 16 vCPUs (AMD EPYC, Intel Xeon).", "rev-vdW-DF2 force constants of an adsorbate by finite differences in the DFT code, 5 runs (169 atoms): 1,264 to 5,931 s each on 16 vCPUs (AMD EPYC, Intel Xeon)."]}